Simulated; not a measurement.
{"formula": "LiAlP2S6", "space_group": "C2/c", "property": "lattice thermal conductivity", "of": {"temperature_K": 300}, "method": {"name": "the phonons' Boltzmann equation with three-phonon, four-phonon and isotope scattering, and wave-like tunnelling between branches, on forces from r²SCAN+rVV10", "program": "The DFT code, phono3py 4.13 and FourPhonon 1.3, with our own scripts for the force constants", "known_error": "In our test of r²SCAN+rVV10 near 300 K on 14 crystals of layers or chains, and none of molecules, it was typically a factor of 1.4 from the measured value, and mostly too high."}, "notes": ["The crystal is taken as perfectly ordered, and any mixing of its elements on one kind of site, as in a solid solution, would usually lower the conductivity, and greatly if their masses differ widely.", "The conductivity is a mean over directions, for the perfect lattice as it is at 0 K, whether or not that survives to this temperature.", "The force constants were fitted to the forces in 70 randomly displaced supercells, with Born charges found by perturbation theory with r²SCAN.", "Across weak bonds the value is the least sure: in three layered crystals, other random supercells moved it by 11 to 24%, and the ratio of the best direction to the worst by up to 37%.", "The strongest bonds set the cubic forces' share, which says little of a loosely held atom.", "The carriers' medians are weighted by the heat that each mode carries, and that of the free path needn't be the product of the other two. These medians follow whichever modes still carry the heat, so more scattering can raise them.", "The carriers' speed along a direction is only its part that way, and the figures that name no direction are of the mean.", "Branches are counted from the lowest at each wavevector.", "The phonons' mesh has 350 wavevectors, and a listed mode's share of the heat is that of all its equivalent wavevectors together. The modes nearest Γ also stand for the longer waves that the mesh misses, so their shares, and those of the lowest frequencies, depend on the mesh.", "Tunnelling between branches is in the conductivity, and is left out of the shares of the heat and of the medians.", "An element's sites are numbered in the order in which the structure lists them.", "Wavevectors q are in the reciprocal axes of the conventional cell.", "The remaining notes are on the crystal's structure and ground state.", "A real form can lie above another if it is made at high pressure or temperature. DFT can also misrank two forms, as r²SCAN puts rutile above anatase, and hcp Co above bcc.", "The gap in r²SCAN+rVV10 is typically 20 to 30% too narrow, by our tests."], "caution": "The crystal's structure or ground state is in some doubt; see the notes after the results.", "structure": {"cell": {"a": 6.762, "b": 10.319, "c": 11.771, "beta": 94.5}, "sites": [["Li", "4e", 0, 0.1514, 0.25], ["Al", "4e", 0, 0.5162, 0.25], ["P", "8f", 0.1501, 0.1625, 0.7194], ["S", "8f", 0.1509, 0.3304, 0.6283], ["S", "8f", 0.1562, 0.3456, 0.14], ["S", "8f", 0.1946, 0.0036, 0.624]], "relaxed_in": "r²SCAN+rVV10", "starting_structure": "a calculated one from the Materials Project"}, "values": {"conductivity_W_per_m_K": 4.1, "conductivity_by_axis_W_per_m_K": {"a": 5.5, "b": 5.6, "c": 1.4}, "principal_conductivities_W_per_m_K": [1.3, 5.5, 5.6], "isotopically_pure_conductivity_W_per_m_K": 4.2, "conductivity_in_100_nm_grains_W_per_m_K": 3.0, "conductivity_by_axis_within_one_100_nm_grain_W_per_m_K": {"a": 4.1, "b": 4.3, "c": 0.82}, "frequency_below_which_heat_is_carried_in_100_nm_grains_cm-1": {"50%": 61, "90%": 139}, "percent_of_heat_by_the_lowest_three_branches_in_100_nm_grains": 43, "lattice_thermal_diffusivity_mm2_per_s": 2.5, "isochoric_heat_capacity_MJ_per_m3_K": 1.69, "heat_carriers": {"median_free_path_nm": 34, "median_speed_km_per_s": 2.9, "median_lifetime_ps": 9.8, "percent_of_heat_capacity_that_carries_half_the_heat": 1.4}, "heat_carriers_along_the_best_direction": {"median_speed_km_per_s": 2.8, "median_lifetime_ps": 8.3, "percent_of_heat_capacity_that_carries_half_the_heat": 0.94}, "heat_carriers_along_the_worst_direction": {"median_speed_km_per_s": 1.9, "median_lifetime_ps": 24, "percent_of_heat_capacity_that_carries_half_the_heat": 0.14}, "frequency_below_which_heat_is_carried_cm-1": {"50%": 54, "90%": 121}, "percent_of_heat_by_frequency_cm-1": {"0 to 20": 5, "20 to 40": 20, "40 to 60": 33, "60 to 80": 14, "80 to 100": 13, "100 to 120": 5, "120 to 140": 3, "140 to 160": 2, "160 to 180": 1, "over 180": 4}, "percent_of_heat_by_branch": {"1": 22, "2": 15, "3": 10, "4": 14, "5": 16, "6": 9, "7 to 60": 14}, "modes_that_carry_the_most_heat": [{"branch": 4, "at": "q = (0, 1/5, 1/5)", "equivalent_wavevectors": 4, "frequency_cm-1": 44, "speed_km_per_s": 6.1, "lifetime_ps": 14, "percent_of_heat": 2.4}, {"branch": 3, "at": "q = (0, 0, 1/5)", "equivalent_wavevectors": 2, "frequency_cm-1": 19, "speed_km_per_s": 3.3, "lifetime_ps": 66, "percent_of_heat": 1.7}, {"branch": 4, "at": "q = (1/7, 0, −1/5)", "equivalent_wavevectors": 2, "frequency_cm-1": 44, "speed_km_per_s": 5.7, "lifetime_ps": 18, "percent_of_heat": 1.6}, {"branch": 5, "at": "q = (0, 1/5, 2/5)", "equivalent_wavevectors": 4, "frequency_cm-1": 48, "speed_km_per_s": 5.5, "lifetime_ps": 14, "percent_of_heat": 1.6}, {"branch": 4, "at": "q = (1/7, 0, 0)", "equivalent_wavevectors": 2, "frequency_cm-1": 43, "speed_km_per_s": 5.5, "lifetime_ps": 16, "percent_of_heat": 1.5}, {"branch": 2, "at": "q = (0, 1/5, 1/5)", "equivalent_wavevectors": 4, "frequency_cm-1": 27, "speed_km_per_s": 3.5, "lifetime_ps": 25, "percent_of_heat": 1.5}, {"branch": 1, "at": "q = (0, 1/5, 1/5)", "equivalent_wavevectors": 4, "frequency_cm-1": 22, "speed_km_per_s": 2.8, "lifetime_ps": 37, "percent_of_heat": 1.4}, {"branch": 3, "at": "q = (0, 1/5, 0)", "equivalent_wavevectors": 2, "frequency_cm-1": 43, "speed_km_per_s": 6.4, "lifetime_ps": 11, "percent_of_heat": 1.3}], "heat_capacity_weighted_anharmonic_linewidth_percent_of_frequency": 2.8, "cubic_forces_at_classical_thermal_displacements_percent_of_harmonic": 16, "four_phonon_percent_of_heat_carrying_phonons_scattering": 7, "tunnelling_percent_of_conductivity": 7}, "ground_state": {"method": "r²SCAN+rVV10", "program": "dft", "energy_above_hull_meV_per_atom": 7, "magnetic_order": "none"}, "notes_on_the_results": {"notes": ["The direction of the lowest principal value lies 2° from the normal to a and b.", "The conductivity would be 8% higher without four-phonon scattering, and 3% lower in the relaxation-time approximation.", "Our own correction for the longest sound waves, which phono3py's mesh samples poorly, gives 10% of the conductivity.", "The grains' walls are taken to scatter every phonon. The conductivity in grains includes 0.27 W/(m K) of tunnelling, which was calculated again with the walls' scattering added to the modes' widths. The values by axis within one grain include tunnelling.", "Tunnelling isn't calculated again for the mean values without four-phonon scattering and with one isotope of each element, but is held at 0.27 W/(m K).", "By the fitted force constants, the lowest optical mode at Γ is 32 cm⁻¹, moving the atoms mostly along b, with 66% of its kinetic energy on S (23% on S2 and 22% on S1) and 22% on P; and the lowest mode of the waves that double the cell, at q = (0, 0, 1/2), is 22 cm⁻¹, moving the atoms mostly along b, with 66% of its kinetic energy on S (22% on S3 and 22% on S2) and 22% on P. Under 40 cm⁻¹ the fit can be off by tens of cm⁻¹, and can hide a weak instability. A mode can be low because its atoms are heavy, so these shares needn't show which atom is held most loosely.", "A separate calculation of its harmonic spectrum, by frozen waves, found no imaginary mode at its own wavevectors.", "The remaining notes are on the crystal's structure and ground state.", "The crystal lies 7 meV per atom above another structure of this formula, one from our own calculations in space group C2."]}, "run_times": {"this_property": ["Drawing of randomly displaced supercells: 2 s on 4 vCPUs (AMD EPYC).", "r²SCAN+rVV10 single point, 74 runs: from 8 s (60 atoms, 6 k-points) to 24 s (100 atoms, 8 k-points) on 16 vCPUs, summing to 17 min.", "r²SCAN DFPT permittivity and Born charges with their ground state (20 atoms, 24 k-points, further k-points of its own for the field's response): 20 s on 16 vCPUs (AMD EPYC).", "phono3py and FourPhonon, phonon Boltzmann transport with three-phonon scattering and randomly sampled four-phonon processes, after a fit of force constants to given forces (20 atoms, 350 three-phonon q-points): 4.8 min on 16 vCPUs (Intel Xeon).", "Together these used 5.8 vCPU-hours."]}}